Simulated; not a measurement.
{"formula": "BaLaCu10", "space_group": "Pmmm", "property": "plasma frequency and Fermi velocity", "method": {"name": "r²SCAN", "program": "The DFT code and BoltzTraP2 26.3.1", "known_error": "In our tests on 28 metals, its plasma frequencies missed the measured ones by 13% in the median and were mostly too high, most of all in the magnets Fe and FeSn, at 1.7 and 2.6 times the measured."}, "notes": ["BoltzTraP2 interpolated the bands from 3300 irreducible k-points. The sums over the Fermi surface are at 300 K, without spin–orbit coupling. The plasma frequency is Drude's, unscreened. All electrons are taken to have one mean free path λ, which isn't calculated. Correlations that make electrons heavier are left out."], "structure": {"cell": {"a": 3.996, "b": 5.294, "c": 9.133}, "sites": [["Ba", "1a", 0, 0, 0], ["La", "1g", 0, 0.5, 0.5], ["Cu", "1d", 0.5, 0, 0.5], ["Cu", "1f", 0.5, 0.5, 0], ["Cu", "2q", 0, 0, 0.3386], ["Cu", "2r", 0, 0.5, 0.1729], ["Cu", "4v", 0.5, 0.2575, 0.2611]], "relaxed_in": "r²SCAN", "starting_structure": "a calculated one from the Alexandria database"}, "values": {"plasma_frequency_eV": 4.23, "rms_fermi_velocity_1e5_m_per_s": 4.8, "resistivity_times_mean_free_path_1e-16_ohm_m2": 14.7, "lowest_plasma_frequency_eV": 3.39, "highest_plasma_frequency_eV": 5.44, "resistivity_times_mean_free_path_along_best_axis_1e-16_ohm_m2": 9.85, "resistivity_times_mean_free_path_along_worst_axis_1e-16_ohm_m2": 20.6}, "ground_state": {"method": "r²SCAN", "program": "dft", "energy_above_hull_meV_per_atom": 40, "magnetic_order": "none"}, "notes_on_the_results": {"notes": ["The plasma frequency is 5.44 eV along a, 3.57 along b and 3.39 along c, with a root mean square of 4.23. On their own k-mesh, these sums have 0.48 states per eV and atom at the Fermi level.", "The resistivity times λ is 9.85 × 10⁻¹⁶ Ω m² along a, 18.5 along b and 20.6 along c, with a harmonic mean of 14.7."]}, "run_times": {"this_property": ["r²SCAN single point with band energies, 11 runs (12 atoms, 210 k-points): from 12 s (bands at 80 k-points) to 43 s (bands at 594 k-points) on 16 vCPUs, summing to 5.5 min.", "r²SCAN single point with band energies (12 atoms, 210 k-points, bands at 444 k-points): 47 s on 4 vCPUs (AMD EPYC 9R45).", "r²SCAN single point with band energies, 2 runs (12 atoms, 210 k-points): 3 s (bands at 320 k-points) and 3 s (bands at 594 k-points) on one H100 GPU.", "BoltzTraP2, band interpolation and Boltzmann transport, 4 runs (12 atoms): from 4 s (8 bands, 80 irreducible k-points) to 18 s (8 bands, 1,188 irreducible k-points) on 4 vCPUs (AMD EPYC), summing to 34 s.", "BoltzTraP2, band interpolation and Boltzmann transport (12 atoms, 9 bands, 3,300 irreducible k-points): 44 s on 32 vCPUs (AMD EPYC).", "Together these used 1.9 vCPU-hours and 7 s of an H100."]}}